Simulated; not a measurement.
{"material": "GaN with Y on 16.7% of the cation sites, as a (0001) film at +1% biaxial strain", "series": ["GaN with 8 X on cation sites, in a cell of 48 formula units, as a film at +1% strain: the element X changes", "Wurtzites with 8 Y on cation sites, in a cell of 48 formula units, as a film at +1% strain: the host changes", "GaN with n Y on cation sites, in a cell of 48 formula units, as a film at +1% strain: the number n changes", "GaN with 8 Y on cation sites, in a cell of 48 formula units, as a film: the strain changes"], "method": "Plane-wave PAW DFT in our DFT code, with static nuclei, in a neutral periodic cell of 48 formula units, Ga40Y8N48. Structures were searched with the learned potential PET-MAD, which also proposed the steps, and relaxed on r²SCAN+rVV10's forces at the k-point (¼, ¼, ¼). Values in r²SCAN, PBEsol and LDA are each relaxed again in that functional, on its own lattice, and HSE06's are single points on the r²SCAN+rVV10 structures. Energies, gaps and charges are taken on four k-points that include Γ, after a search for lower electronic states, which also tries spin in the main method, and in the others if the gap is narrow. A gap is between the last filled and the first empty level there, a defect's included. The smooth cutoff is centred at 570 eV, or 510 eV in HSE06. The film is a bulk cell with no surfaces, whose plane is held at this strain from the same composition's stress-free wurtzite phase (positive is tensile). Its height is free. The cations are in one fixed quasi-random arrangement. Coordinations are Hoppe's effective ones, with their weighted bond lengths. The layered structure is the wurtzite's own cell, relaxed with each column's mean buckling held at zero, so it needn't be a minimum. Two cells' levels are lined up by the mean electrostatic potential at their N atoms. There is no vibrational, surface or interface energy.", "known_errors": ["The checks against measurements give mean differences, for r²SCAN+rVV10 unless another method is named. Our marks were set beforehand. A value's is in brackets, and changes between compositions or stresses have to be within 50% of their size, with 80% going the right way.", "The lattice constant a, against AlScN and GaScN films: 0.8% off on 13 values (mark 1%); the changes are 31% off; 9 of 9 go the right way. This met our marks.", "The ratio c/a, against AlScN, AlBN, GaScN and ZnMgO films: 0.9% off on 20 values (mark 1.5%); the changes are 33% off; 12 of 12 go the right way. This met our marks.", "The HSE06 gap, against AlScN, AlBN, AlYN and ZnMgO films: 12% off on 13 values (mark 10%); the changes are 39% off; 7 of 8 go the right way. This missed our marks.", "The dopant's share past which rock salt is lower than wurtzite, against where it first appears in films: 33% off on 4 values (mark 25%). This missed our marks. It's 49% against 35 to 40% in AlScN, 37% against 58% in ZnMgO, and 19% against 30% in AlCrN.", "Other dopants weren't checked, nor the effects of vacancies or strain.", "VASP's r²SCAN+rVV10 differs by 1% on 7 energies (of 339 meV per formula unit on average).", "In undoped crystals, on 33 energies (of 350 meV per formula unit on average), the differences from the RPA are 3% for r²SCAN+rVV10, 5% for r²SCAN, 9% for PBEsol, 6% for LDA and 4% for HSE06.", "A doped cell's stress-free phases are searched twice, the second time harder. So a lower form may remain.", "Another quasi-random arrangement of the dopants changed 36 energies between phases by 5% on average, and 27 meV per formula unit at most."], "energy_over_the_wurtzite_phase_meV_per_formula_unit": {"layered hexagonal (held flat)": {"r²SCAN+rVV10": 402.8, "r²SCAN": 400.1, "PBEsol": 377.2, "LDA": 395.6, "HSE06": 404.7, "methods_agree_on_the_sign": "yes"}}, "lowest_of_these": {"r²SCAN+rVV10": "wurtzite", "r²SCAN": "wurtzite", "PBEsol": "wurtzite", "LDA": "wurtzite", "HSE06": "wurtzite"}, "changes": {"from": "GaN with Y on 16.7% of the cation sites, as a (0001) film at 0% biaxial strain", "the layered hexagonal (held flat) phase's energy over the wurtzite phase's, in meV per formula unit": {"r²SCAN+rVV10": -43.8, "r²SCAN": -39.4, "PBEsol": -43.0, "LDA": -46.6, "HSE06": -40.7, "methods_agree_on_the_sign": "yes"}, "the wurtzite phase's gap, in eV": {"r²SCAN+rVV10": -0.14, "r²SCAN": -0.14, "PBEsol": -0.13, "LDA": -0.11, "HSE06": -0.15, "methods_agree_on_the_sign": "yes"}, "the wurtzite phase's last filled and first empty levels, in eV": {"HSE06": [0.09, -0.07]}}, "phases": {"wurtzite": {"search": "PET-MAD relaxed 17 starts, of which 17 kept this phase, and r²SCAN+rVV10 refined 1.", "r²SCAN+rVV10": {"a_A": 3.317, "c_A": 5.204, "c_over_a": 1.569, "mean_u": 0.3859, "least_and_most_buckling_of_a_column_A": [0.27, 0.68], "volume_per_cation_site_A3": 24.8, "by_element": {"Ga": {"coordination": 4.0, "bond_A": 1.967, "bader_charge_e": 1.63}, "Y": {"coordination": 4.0, "bond_A": 2.225, "bader_charge_e": 2.0}, "N": {"coordination": 3.8, "bond_A": 1.987, "bader_charge_e": -1.7}}, "mean_stress_in_the_plane_GPa": 3.2}, "r²SCAN": {"a_A": 3.325, "c_A": 5.217}, "PBEsol": {"a_A": 3.32, "c_A": 5.207}, "LDA": {"a_A": 3.29, "c_A": 5.16}, "gap_eV": {"r²SCAN+rVV10": 2.19, "r²SCAN": 2.19, "PBEsol": 1.76, "LDA": 1.96, "HSE06": 3.01}}, "layered hexagonal (held flat)": {"r²SCAN+rVV10": {"a_A": 3.317, "c_A": 5.013, "c_over_a": 1.511, "mean_u": 0.5, "least_and_most_buckling_of_a_column_A": [0.0, 0.0], "volume_per_cation_site_A3": 23.89, "by_element": {"Ga": {"coordination": 3.2, "bond_A": 1.886, "bader_charge_e": 1.66}, "Y": {"coordination": 4.3, "bond_A": 2.202, "bader_charge_e": 1.99}, "N": {"coordination": 2.9, "bond_A": 1.903, "bader_charge_e": -1.72}}, "mean_stress_in_the_plane_GPa": -11.2}, "r²SCAN": {"a_A": 3.325, "c_A": 5.066}, "PBEsol": {"a_A": 3.32, "c_A": 5.0}, "LDA": {"a_A": 3.29, "c_A": 4.944}, "gap_eV": {"r²SCAN+rVV10": 1.93, "r²SCAN": 1.91, "PBEsol": 1.49, "LDA": 1.72, "HSE06": 2.72}, "last_filled_and_first_empty_levels'_shifts_from_the_wurtzite_phase_eV": {"HSE06": [0.44, 0.14]}}}, "r²SCAN+rVV10_structure_of_the_wurtzite_phase": {"cell_A": [[9.952, 0.0, 0.0], [0.0, 11.491, 0.0], [0.0, 0.0, 10.408]], "fractional_positions": {"Ga": "0.0023 0.0008 0.0003; 0.1627 0.2469 0.9985; 0.9976 0.1623 0.2499; 0.1608 0.4080 0.2479; 0.9927 0.0000 0.5011; 0.1559 0.2501 0.5005; 0.9970 0.1668 0.7499; 0.1630 0.4103 0.7528; 0.0091 0.5045 0.9972; 0.1569 0.7563 0.0020; 0.0035 0.6750 0.2515; 0.1559 0.9243 0.2487; 0.9938 0.4991 0.5069; 0.1549 0.7566 0.5017; 0.9961 0.6681 0.7493; 0.1576 0.9218 0.7534; 0.3276 0.9994 0.0038; 0.4988 0.2517 0.0052; 0.3289 0.1743 0.2464; 0.5077 0.4013 0.2534; 0.5062 0.2431 0.4963; 0.3290 0.1585 0.7531; 0.3303 0.4896 0.0145; 0.4972 0.7531 0.9988; 0.5053 0.9261 0.2532; 0.5096 0.7536 0.5078; 0.4981 0.9191 0.7495; 0.8340 0.2510 0.9959; 0.6704 0.1599 0.2546; 0.6752 0.9971 0.5041; 0.8336 0.2500 0.5052; 0.6691 0.1647 0.7453; 0.8407 0.4196 0.7557; 0.6633 0.4990 0.0000; 0.8448 0.7505 0.9986; 0.8393 0.9203 0.2540; 0.6776 0.5006 0.5105; 0.8349 0.7493 0.5057; 0.6767 0.6728 0.7545; 0.8420 0.9144 0.7483", "Y": "0.3315 0.0036 0.4877; 0.5059 0.4034 0.7455; 0.3257 0.6730 0.2328; 0.3281 0.4917 0.4779; 0.3271 0.6707 0.7510; 0.6683 0.0016 0.9894; 0.8439 0.4128 0.2441; 0.6694 0.6736 0.2456", "N": "0.9974 0.0047 0.1884; 0.1585 0.2464 0.1863; 0.9948 0.1633 0.4406; 0.1336 0.4051 0.4328; 0.9975 0.0053 0.6894; 0.1633 0.2453 0.6916; 0.9979 0.1655 0.9382; 0.1670 0.4119 0.9430; 0.0254 0.5168 0.1820; 0.1466 0.7697 0.1854; 0.9969 0.6634 0.4418; 0.1429 0.9135 0.4341; 0.0034 0.5006 0.6963; 0.1431 0.7637 0.6883; 0.0035 0.6656 0.9364; 0.1647 0.9197 0.9429; 0.3302 0.0057 0.2003; 0.5039 0.2393 0.1927; 0.3289 0.1931 0.4318; 0.5277 0.4055 0.4466; 0.3265 0.9951 0.7010; 0.4969 0.2188 0.6804; 0.3322 0.1663 0.9442; 0.4945 0.4167 0.9573; 0.3356 0.4745 0.2102; 0.4998 0.7755 0.1807; 0.3322 0.6873 0.4576; 0.5217 0.9117 0.4405; 0.3189 0.4885 0.6895; 0.5192 0.7586 0.6946; 0.3272 0.6605 0.9751; 0.4789 0.9104 0.9351; 0.6719 0.9995 0.2024; 0.8325 0.2296 0.1827; 0.6727 0.1616 0.4440; 0.8338 0.4152 0.4575; 0.6727 0.9980 0.6997; 0.8332 0.2526 0.6940; 0.6643 0.1893 0.9306; 0.8386 0.4200 0.9492; 0.6531 0.4909 0.1844; 0.8526 0.7625 0.1847; 0.6702 0.6640 0.4584; 0.8346 0.9133 0.4442; 0.6864 0.5106 0.6990; 0.8372 0.7522 0.6929; 0.6691 0.6693 0.9483; 0.8545 0.9082 0.9338"}}, "run_times": ["one phase's search with PET-MAD, and its r²SCAN+rVV10 relaxations in our DFT code (96 atoms): 162 s on 4 vCPUs (AMD EPYC).", "one phase's search with PET-MAD, and its r²SCAN+rVV10 relaxations in our DFT code (96 atoms): 152 s on 8 vCPUs (AMD EPYC).", "one phase's r²SCAN+rVV10 relaxations in our DFT code as a clamped film, with starts and steps from PET-MAD (96 atoms): 291 s on 8 vCPUs (Intel Xeon).", "one route's r²SCAN+rVV10 relaxations and elastic bands in our DFT code, with starts and steps from PET-MAD (96 atoms): 727 s on 8 vCPUs (Intel Xeon).", "r²SCAN+rVV10 single points in our DFT code, with a search for lower electronic states and Bader charges (96 atoms): 1,669 s on 8 vCPUs (Intel Xeon).", "the phases, bands and saddle relaxed again in r²SCAN, in our DFT code, with steps from PET-MAD (96 atoms): 1,589 s on 8 vCPUs (Intel Xeon).", "r²SCAN single points in our DFT code, with a search for lower electronic states (96 atoms): 567 s on 8 vCPUs (Intel Xeon).", "the phases, bands and saddle relaxed again in PBEsol, in our DFT code, with steps from PET-MAD (96 atoms): 1,019 s on 8 vCPUs (Intel Xeon).", "PBEsol single points in our DFT code, with a search for lower electronic states (96 atoms): 50 s on 8 vCPUs (AMD EPYC).", "the phases, bands and saddle relaxed again in LDA, in our DFT code, with steps from PET-MAD (96 atoms): 1,271 s on 8 vCPUs (Intel Xeon).", "LDA single points in our DFT code, with a search for lower electronic states (96 atoms): 265 s on 8 vCPUs (Intel Xeon).", "HSE06 single points in our DFT code, with a search for lower electronic states (96 atoms): 838 s on 16 vCPUs (AMD EPYC)."]}